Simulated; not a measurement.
{"formula": "CaTiO3", "space_group": "Pm-3m", "property": "spin–orbit splittings at the band edges", "method": {"name": "r²SCAN with spin–orbit coupling", "program": "dft", "known_error": "In our tests on 11 semiconductors with no atom heavier than tellurium, r²SCAN's split-off energies were typically 5% under the measured ones (in Carrier and Wei, arXiv:cond-mat/0403409), while its gaps are usually too narrow, and its spin splittings have had only one test against measurement (Sakano et al., arXiv:1205.3005)."}, "notes": ["The bands, and so the gap, were made self-consistent with spin–orbit coupling, with no atom moved.", "The crystal has an inversion, which with time reversal keeps every level twofold, so no band's spins are split.", "The remaining notes are on the crystal's structure and ground state.", "The gap in r²SCAN is typically 20 to 30% too narrow, by our tests."], "values": {"r²SCAN_gap_without_the_coupling_eV": 2.33, "r²SCAN_gap_with_the_coupling_eV": 2.31, "valence_top_at": "R", "conduction_bottom_at": "Γ", "valence_split_off_energy_eV": 0.019, "valence_spin_splitting_meV": 0, "valence_spin_splitting_coefficient_α_eV_Å": 0, "conduction_split_off_energy_eV": 0.028, "conduction_spin_splitting_meV": 0, "conduction_spin_splitting_coefficient_α_eV_Å": 0}, "measured": ["Measured on CaTiO3 (orthorhombic perovskite, Pnma): band gap 3.5 eV.", "Measured on CaTiO3 (Pnma): band gap 3.49 eV.", "Measured on CaTiO3 (orthorhombic, Pnma): band gap 3.6 eV."], "structure": {"cell": {"a": 3.852}, "sites": [["Ca", "1a", 0, 0, 0], ["Ti", "1b", 0.5, 0.5, 0.5], ["O", "3c", 0, 0.5, 0.5]], "relaxed_in": "r²SCAN", "starting_structure": "a calculated one from the Materials Project"}, "ground_state": {"method": "r²SCAN", "program": "dft", "energy_above_hull_meV_per_atom": 66, "magnetic_order": "none"}, "notes_on_the_results": {"notes": ["Without the coupling, the valence edge at R is a threefold level. With it, the edge there is fourfold, counting spins, and a twofold level lies 19 meV lower, which is the split-off energy.", "Without the coupling, the conduction edge at Γ is a threefold level. With it, the edge there is fourfold, counting spins, and a twofold level lies 28 meV higher, which is the split-off energy.", "The remaining notes are on the crystal's structure and ground state.", "The crystal lies 66 meV per atom above another structure of this formula, a measured one (COD 1567488) in space group Pnma."]}, "run_times": {"this_property": ["r²SCAN+SOC single point with band energies (5 atoms, 256 k-points, with a search for the band edges): 35 s on 4 vCPUs (Intel Xeon)."]}}